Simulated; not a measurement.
{"formula": "Zn2TiO4", "space_group": "Fd-3m", "property": "lattice thermal conductivity", "of": {"temperature_K": 600}, "method": {"name": "the phonons' Boltzmann equation with three-phonon, four-phonon and isotope scattering, and wave-like tunnelling between branches, on forces from r²SCAN", "program": "The DFT code, phono3py 4.13 and FourPhonon 1.3, with our own scripts for the force constants", "known_error": "In our test of r²SCAN near 300 K on 7 crystals with such strongly damped phonons, it was typically a factor of 1.4 from the measured value, and mostly too low."}, "notes": ["The crystal is taken as perfectly ordered, and any mixing of its elements on one kind of site, as in a solid solution, would usually lower the conductivity, and greatly if their masses differ widely.", "The conductivity is a mean over directions, for the perfect lattice as it is at 0 K, whether or not that survives to this temperature.", "The force constants were fitted to the forces in 44 randomly displaced supercells, with Born charges found by perturbation theory with r²SCAN.", "The strongest bonds set the cubic forces' share, which says little of a loosely held atom.", "The carriers' medians are weighted by the heat that each mode carries, and that of the free path needn't be the product of the other two. These medians follow whichever modes still carry the heat, so more scattering can raise them.", "Branches are counted from the lowest at each wavevector.", "The phonons' mesh has 729 wavevectors, and a listed mode's share of the heat is that of all its equivalent wavevectors together. The modes nearest Γ also stand for the longer waves that the mesh misses, so their shares, and those of the lowest frequencies, depend on the mesh. The four-phonon rates are sampled at random, so the lifetime and share of a mode that is scattered mostly that way can be far off.", "Tunnelling between branches is in the conductivity, and is left out of the shares of the heat and of the medians.", "Wavevectors q are in the reciprocal axes of the conventional cell.", "The remaining notes are on the crystal's structure and ground state.", "In a wide-gap oxide of Ti, V, Nb, Ta, Mo or W, the gap in r²SCAN is typically 0 to 15% below the measured edge of absorption, by our tests."], "caution": "Some of these results are doubtful; see the notes after them.", "values": {"conductivity_W_per_m_K": 4.6, "isotopically_pure_conductivity_W_per_m_K": 4.6, "conductivity_in_100_nm_grains_W_per_m_K": 3.4, "frequency_below_which_heat_is_carried_in_100_nm_grains_cm-1": {"50%": 87, "90%": 302}, "percent_of_heat_by_the_lowest_three_branches_in_100_nm_grains": 67, "lattice_thermal_diffusivity_mm2_per_s": 1.3, "isochoric_heat_capacity_MJ_per_m3_K": 3.61, "heat_carriers": {"median_free_path_nm": 27, "median_speed_km_per_s": 3.5, "median_lifetime_ps": 5.2, "percent_of_heat_capacity_that_carries_half_the_heat": 0.36}, "frequency_below_which_heat_is_carried_cm-1": {"50%": 62, "90%": 225}, "percent_of_heat_by_frequency_cm-1": {"0 to 50": 29, "50 to 100": 45, "100 to 150": 10, "150 to 200": 5, "200 to 250": 2, "250 to 300": 2, "300 to 350": 1, "350 to 400": 1, "over 400": 4}, "percent_of_heat_by_branch": {"1": 21, "2": 33, "3": 23, "4": 2, "5": 1, "6": 4, "7 to 42": 17}, "modes_that_carry_the_most_heat": [{"branch": 3, "at": "q = (1/9, 1/9, 1/9)", "equivalent_wavevectors": 8, "frequency_cm-1": 56, "speed_km_per_s": 7.2, "lifetime_ps": 20, "percent_of_heat": 14.8}, {"branch": 2, "at": "q = (2/9, 0, 0)", "equivalent_wavevectors": 6, "frequency_cm-1": 34, "speed_km_per_s": 3.8, "lifetime_ps": 50, "percent_of_heat": 7.3}, {"branch": 1, "at": "q = (2/9, 0, 0)", "equivalent_wavevectors": 6, "frequency_cm-1": 34, "speed_km_per_s": 3.8, "lifetime_ps": 50, "percent_of_heat": 7.3}, {"branch": 2, "at": "q = (2/9, 2/9, 0)", "equivalent_wavevectors": 12, "frequency_cm-1": 48, "speed_km_per_s": 3.7, "lifetime_ps": 22, "percent_of_heat": 5.2}, {"branch": 2, "at": "q = (1/3, 1/9, 1/9)", "equivalent_wavevectors": 24, "frequency_cm-1": 53, "speed_km_per_s": 3.4, "lifetime_ps": 9.3, "percent_of_heat": 3.5}, {"branch": 3, "at": "q = (2/9, 2/9, 0)", "equivalent_wavevectors": 12, "frequency_cm-1": 87, "speed_km_per_s": 6.5, "lifetime_ps": 4.1, "percent_of_heat": 3.0}, {"branch": 3, "at": "q = (1/3, 1/9, 1/9)", "equivalent_wavevectors": 24, "frequency_cm-1": 100, "speed_km_per_s": 6.3, "lifetime_ps": 2.3, "percent_of_heat": 2.9}, {"branch": 2, "at": "q = (1/9, 1/9, 1/9)", "equivalent_wavevectors": 8, "frequency_cm-1": 25, "speed_km_per_s": 3.2, "lifetime_ps": 17, "percent_of_heat": 2.6}], "heat_capacity_weighted_anharmonic_linewidth_percent_of_frequency": 7.5, "cubic_forces_at_classical_thermal_displacements_percent_of_harmonic": 24, "four_phonon_percent_of_heat_carrying_phonons_scattering": 18, "tunnelling_percent_of_conductivity": 19}, "structure": {"origin_choice": 2, "cell": {"a": 8.436}, "sites": [["Zn", "16c", 0, 0, 0], ["Ti", "8b", 0.375, 0.375, 0.375], ["O", "32e", 0.2491, 0.2491, 0.2491]], "relaxed_in": "r²SCAN", "starting_structure": "a calculated one from the Open Quantum Materials Database"}, "ground_state": {"method": "r²SCAN", "program": "dft", "energy_above_hull_meV_per_atom": 52, "magnetic_order": "none"}, "notes_on_the_results": {"notes": ["The conductivity would be 19% higher without four-phonon scattering, and 1% higher in the relaxation-time approximation.", "Our own correction for the longest sound waves, which phono3py's mesh samples poorly, gives 14% of the conductivity.", "The grains' walls are taken to scatter every phonon. The conductivity in grains includes 0.88 W/(m K) of tunnelling, which was calculated again with the walls' scattering added to the modes' widths.", "Tunnelling isn't calculated again for the mean values without four-phonon scattering and with one isotope of each element, but is held at 0.88 W/(m K).", "By the fitted force constants, the lowest optical mode at Γ is 108 cm⁻¹, with 95% of its kinetic energy on Zn; and the lowest mode of the waves that double the cell, at L, is 97 cm⁻¹, moving the atoms mostly across the wavevector, with 75% of its kinetic energy on Zn and 17% on O. A mode can be low because its atoms are heavy, so these shares needn't show which atom is held most loosely.", "At 600 K its phonons are strongly damped. Heat then also shifts their frequencies, which is left out, and can change the value by a third or more.", "A separate calculation of its harmonic spectrum, by frozen waves, found no imaginary mode at its own wavevectors.", "The remaining notes are on the crystal's structure and ground state.", "Another structure of this formula, a measured one (COD 1544334) in space group P4_322, lies 39 meV per atom below the crystal."]}, "run_times": {"this_property": ["Drawing of randomly displaced supercells: 2 s on 4 vCPUs (Intel Xeon).", "r²SCAN single point, 40 runs: from 11 s (42 atoms, 4 k-points) to 30 s (56 atoms, 2×2×2 k-mesh) on 4 vCPUs, summing to 13 min.", "r²SCAN single point, 8 runs (70 atoms): from 10 s to 15 s (both of those: 2×2×2 k-mesh) on 16 vCPUs (AMD EPYC), summing to 1.7 min.", "r²SCAN DFPT permittivity and Born charges with their ground state (14 atoms, 4×4×4 k-mesh, further k-points of its own for the field's response): 16 s on 4 vCPUs (AMD EPYC).", "phono3py and FourPhonon, phonon Boltzmann transport with three-phonon scattering and randomly sampled four-phonon processes, after a fit of force constants to given forces (14 atoms, 729 three-phonon q-points): 93 s on 16 vCPUs (AMD EPYC).", "Together these used 1.8 vCPU-hours."]}}